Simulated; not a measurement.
{"material": "amorphous SiO₂/largely crystalline HfO₂ with an oxide layer of 50% Nb and 50% Zr, at 10.9×10¹⁴ cations/cm²", "family": "thinner and thicker dipole layers between amorphous silica and largely crystalline hafnia", "design": {"dopant": "Zr", "codopant": "Nb", "share": 50, "cations": 12}, "added_cations_1e14_per_cm2": {"Nb": 5.44, "Zr": 5.44}, "method": "Learned potentials made this structure. NEP89 quenched the two films, and PET-MAD relaxed them, and then, with every mass set to 25 u, melted the middle of the stack at 5000 K, held it at 3200 K for 4.5 ps, cooled it to 1400 K in 9 ps and then to 100 K, and relaxed it. r²SCAN at 500 eV (PAW, Γ point, dipole correction) then relaxed it for up to 12 steps, towards 0.12 eV/Å. Atoms tagged 0 stayed where the potentials put them, and those tagged 2 moved as one body. The undoped stacks' and crystalline oxides' values were calculated beforehand in the DFT code, with the same PAW files. A threshold shift is the vacuum step of a blank, which is the same stack with a layer of HfO₂, less this stack's. The blank's layer has as many cations as this one. What HSE06 adds to the blank is taken from a blank with eight. No cell was tested for whether bonds still join the silica to the hafnia.", "check_against_measurements": "At this dose the method failed its check. With La, Al and Y, mean shifts from the blank were 0.37 V off, where predicting no shift gives 0.29, though the three came out in the measured order. From the stack with no layer, which wasn't the check's zero, they were 0.20 V off. The measured values were interpolated or scaled from other doses, and the other elements and quantities are unchecked at this one. No measured shift was compared for Nb. No measured shift was compared for Zr.", "limits": "There is no silicon channel, gate metal or fixed charge, and the layer was put at the interface by hand. The potentials have no explicit long-range electrostatics. PET-MAD's energies favour large dipoles more than r²SCAN's do, so it probably exaggerates differences between layers. The slab's free faces can set its gap. The melt's height is fixed by an assumed volume for each oxide, which the added thickness mostly repeats.", "note": "This is one small glass. Its step scatters from glass to glass by 0.6 to 1.2 V, depending on the layer, so only the mean of many is a prediction. A state's shares are as the DFT code divides it among the atoms, and another division would give other shares.", "zero_of_the_shifts": "The blank only adds HfO₂ to HfO₂, which should shift nothing, yet its vacuum step lies 0.41 ± 0.05 V from that of the stack with no layer, for an unknown cause. So the zero of these shifts is unsure by about that much, and those from the blank were mostly more negative than the measured ones. This layer's mean shift is negative from the blank and positive from the stack with no layer, so the calculation doesn't show which way it moves a threshold.", "threshold_shift_of_all_cells_V": {"mean": -0.252, "standard_error": 0.07, "cells": 127, "mean_from_the_stack_with_no_layer": 0.148}, "r2SCAN": {"vacuum_step_hafnia_less_silica_eV": -2.176, "slab_gap_eV": 3.626, "highest_filled_state_shares": {"O": 0.95, "Si": 0.01, "Hf": 0.01, "Zr": 0.01, "Nb": 0.02}, "lowest_empty_state_shares": {"O": 0.36, "Si": 0.0, "Hf": 0.03, "Zr": 0.11, "Nb": 0.5}, "threshold_shift_V": 0.626, "largest_force_left_eV_per_angstrom": 0.113, "dopants": {"Nb": {"effective_coordination_number": 4.91, "oxygen_bond_angstrom": 1.945, "share_of_its_oxygens_on_Si": 0.33, "share_of_its_oxygens_on_Hf": 0.27}, "Zr": {"effective_coordination_number": 5.59, "oxygen_bond_angstrom": 2.108, "share_of_its_oxygens_on_Si": 0.22, "share_of_its_oxygens_on_Hf": 0.37}}, "Si_O_Si_bridges": 40, "oxygens_on_one_Si": 16, "O_O_bonds": 0}, "structure_from_the_learned_potentials": {"cell_angstrom": [10.5, 10.5, 31.0], "elements": "O Si Si O O O Si O O O O Si O Si Si O Si Si O O O Si Si O O O O O O O O O Si O O O Si Si O O O Si O O O O Si O Si O Si O O O O Si O O Si Si O O Si Si O O Si O Si O O O Hf O O Hf O O Hf O O O Hf Hf Hf O O Hf O O Hf O O Hf O O O Hf O O O O O O Hf Hf O O O O O O O O O O O Hf Hf O O O O O O Hf Hf O O Hf O O Hf Hf Hf O O O O Hf O Hf Hf Hf O Zr O O O O O Nb O O O O Nb O O Zr O Zr O O Nb O O Zr O Zr O O Nb Nb O Nb O O O O O O Zr", "tags": "110111100111101011111011101101111001010000000011000001100111110010010000122122112221122122111222111111122111211212221221112122122211222221111221111111111111111111111111111111111111111", "positions_angstrom": [[3.201, 0.892, 10.31], [1.668, 7.99, 9.444], [0.545, 3.571, 8.857], [2.829, 3.074, 11.68], [0.038, 4.651, 10.02], [7.56, 2.662, 12.152], [3.815, 0.318, 14.038], [4.433, 6.752, 5.27], [5.133, 9.379, 5.766], [9.807, 10.03, 10.683], [4.863, 5.496, 9.499], [9.976, 6.095, 10.553], [9.245, 1.02, 13.343], [8.955, 9.348, 6.907], [3.578, 9.969, 10.965], [5.259, 4.156, 5.326], [9.299, 7.174, 13.37], [5.338, 10.022, 18.596], [1.051, 9.346, 13.611], [6.007, 1.528, 10.235], [5.512, 5.692, 16.18], [8.358, 6.497, 8.16], [3.138, 3.22, 13.258], [5.303, 0.748, 14.594], [3.942, 9.203, 18.65], [4.256, 7.725, 7.708], [8.657, 6.474, 9.719], [9.535, 6.124, 12.112], [6.817, 6.023, 8.084], [5.354, 0.324, 17.23], [0.282, 8.972, 21.864], [1.843, 6.138, 15.722], [5.916, 0.077, 9.476], [9.848, 2.943, 7.883], [9.446, 10.3, 8.121], [4.952, 9.538, 10.245], [4.066, 5.213, 5.704], [2.075, 1.873, 10.897], [5.896, 3.523, 7.736], [5.955, 1.586, 5.811], [10.474, 4.151, 5.594], [6.244, 3.152, 6.191], [1.408, 8.662, 7.944], [2.59, 8.597, 5.703], [10.284, 9.016, 5.981], [8.441, 7.936, 7.481], [7.279, 2.496, 10.567], [1.319, 2.404, 9.581], [6.064, 0.06, 6.425], [7.864, 3.404, 6.004], [1.165, 8.214, 6.411], [2.559, 4.74, 5.257], [1.379, 4.453, 7.76], [8.568, 1.72, 9.915], [1.091, 1.056, 11.88], [1.242, 4.994, 6.208], [0.971, 6.608, 6.24], [2.537, 6.634, 9.291], [8.475, 2.475, 13.482], [8.83, 0.144, 9.568], [7.384, 9.909, 9.565], [7.02, 3.979, 9.952], [9.262, 3.897, 6.668], [3.867, 6.323, 8.497], [2.389, 8.958, 10.524], [5.434, 0.229, 7.924], [4.122, 8.143, 6.109], [0.404, 7.386, 10.237], [6.134, 4.733, 8.798], [9.126, 5.378, 7.31], [7.634, 10.082, 6.268], [3.843, 5.244, 7.303], [3.832, 2.235, 20.422], [5.551, 7.689, 23.927], [5.549, 10.412, 23.733], [0.282, 2.258, 20.402], [9.05, 7.689, 23.925], [7.302, 5.203, 25.688], [0.197, 7.459, 20.401], [8.994, 6.057, 20.091], [9.053, 10.412, 23.734], [0.3, 2.762, 25.738], [9.05, 3.91, 25.315], [9.019, 4.83, 21.706], [7.415, 2.231, 20.244], [3.799, 5.203, 25.688], [9.048, 2.438, 23.925], [3.642, 7.505, 20.178], [3.799, 8.011, 25.74], [7.3, 2.761, 25.743], [9.02, 10.029, 21.645], [9.063, 8.674, 19.989], [0.221, 6.287, 22.093], [9.052, 9.159, 25.317], [0.301, 8.011, 25.74], [0.301, 10.454, 25.69], [0.214, 3.758, 21.892], [2.085, 4.81, 21.669], [9.092, 0.838, 20.089], [7.288, 6.291, 22.01], [1.832, 8.625, 19.86], [9.497, 5.302, 16.324], [9.114, 3.506, 19.878], [0.299, 5.204, 25.688], [2.051, 3.909, 25.315], [7.302, 7.495, 20.03], [3.951, 3.761, 21.791], [7.223, 1.021, 21.938], [7.3, 10.452, 25.69], [3.83, 0.983, 22.092], [5.363, 0.554, 19.936], [9.052, 5.163, 23.731], [2.202, 0.706, 19.98], [2.051, 10.412, 23.733], [5.551, 5.163, 23.732], [5.551, 2.438, 23.928], [7.333, 8.963, 21.788], [5.551, 3.91, 25.315], [7.3, 6.574, 24.214], [3.864, 6.264, 21.902], [5.932, 5.8, 19.748], [7.908, 7.027, 17.891], [2.051, 2.437, 23.925], [3.784, 6.31, 18.466], [3.8, 2.762, 25.741], [3.8, 1.323, 24.216], [5.668, 4.901, 21.537], [7.301, 8.011, 25.742], [2.049, 5.163, 23.732], [2.05, 9.159, 25.316], [0.061, 6.848, 18.371], [3.642, 8.955, 21.801], [0.299, 6.573, 24.214], [5.551, 9.159, 25.317], [0.299, 1.323, 24.215], [2.05, 7.689, 23.924], [3.8, 10.453, 25.691], [9.13, 8.691, 12.876], [0.924, 3.195, 15.844], [2.011, 10.077, 21.644], [0.338, 1.025, 22.046], [7.299, 1.323, 24.216], [3.8, 6.574, 24.214], [5.509, 9.912, 21.716], [4.488, 3.992, 13.735], [5.053, 4.468, 18.02], [2.523, 1.008, 16.95], [7.577, 2.37, 14.815], [0.212, 6.957, 14.2], [5.488, 8.25, 20.439], [3.215, 4.451, 16.762], [6.368, 1.443, 16.021], [9.544, 3.669, 13.664], [7.604, 4.539, 17.79], [7.598, 1.583, 18.258], [3.614, 2.975, 18.517], [9.366, 5.158, 18.296], [3.145, 9.7, 14.989], [3.836, 10.139, 12.548], [1.864, 10.026, 18.101], [2.04, 3.215, 20.428], [3.774, 5.383, 14.997], [3.018, 1.751, 13.952], [10.326, 9.984, 17.882], [8.5, 10.389, 18.069], [7.948, 0.02, 16.344], [0.724, 4.468, 18.169], [0.296, 4.76, 14.727], [2.096, 4.363, 13.818], [1.891, 6.16, 17.745], [5.637, 2.975, 16.673], [1.886, 8.337, 16.843], [10.293, 10.232, 12.518], [1.962, 8.136, 14.867], [6.868, 9.327, 18.695], [1.913, 2.741, 17.34], [0.604, 1.957, 18.417], [1.894, 6.118, 20.15], [8.105, 6.702, 14.375], [3.377, 7.199, 14.112], [5.654, 3.257, 19.912], [7.346, 3.69, 21.778], [7.515, 6.077, 16.223]]}, "structure_after_r2SCAN": {"cell_angstrom": [10.5, 10.5, 31.0], "elements": "O Si Si O O O Si O O O O Si O Si Si O Si Si O O O Si Si O O O O O O O O O Si O O O Si Si O O O Si O O O O Si O Si O Si O O O O Si O O Si Si O O Si Si O O Si O Si O O O Hf O O Hf O O Hf O O O Hf Hf Hf O O Hf O O Hf O O Hf O O O Hf O O O O O O Hf Hf O O O O O O O O O O O Hf Hf O O O O O O Hf Hf O O Hf O O Hf Hf Hf O O O O Hf O Hf Hf Hf O Zr O O O O O Nb O O O O Nb O O Zr O Zr O O Nb O O Zr O Zr O O Nb Nb O Nb O O O O O O Zr", "tags": "110111100111101011111011101101111001010000000011000001100111110010010000122122112221122122111222111111122111211212221221112122122211222221111221111111111111111111111111111111111111111", "positions_angstrom": [[3.182, 0.788, 10.187], [1.657, 7.962, 9.423], [0.545, 3.571, 8.857], [2.916, 2.976, 11.558], [0.052, 4.624, 10.034], [7.448, 2.58, 12.164], [3.83, 0.256, 13.972], [4.433, 6.752, 5.27], [5.133, 9.379, 5.766], [9.85, 10.035, 10.627], [4.866, 5.504, 9.501], [9.978, 6.07, 10.528], [9.253, 0.996, 13.288], [8.955, 9.348, 6.907], [3.585, 9.902, 10.904], [5.259, 4.156, 5.326], [9.276, 7.199, 13.285], [5.165, 9.88, 18.418], [1.06, 9.322, 13.532], [5.968, 1.487, 10.226], [5.433, 5.576, 16.053], [8.358, 6.497, 8.16], [3.153, 3.132, 13.141], [5.323, 0.663, 14.51], [3.779, 9.054, 18.525], [4.256, 7.725, 7.708], [8.643, 6.437, 9.724], [9.591, 6.075, 12.103], [6.817, 6.023, 8.084], [5.173, 0.17, 17.057], [0.082, 8.846, 21.665], [1.826, 6.062, 15.539], [5.914, 0.04, 9.465], [9.848, 2.943, 7.883], [9.446, 10.3, 8.121], [4.963, 9.467, 10.205], [4.066, 5.213, 5.704], [2.102, 1.802, 10.799], [5.896, 3.523, 7.736], [5.955, 1.586, 5.811], [10.474, 4.151, 5.594], [6.244, 3.152, 6.191], [1.408, 8.662, 7.944], [2.59, 8.597, 5.703], [10.284, 9.016, 5.981], [8.441, 7.936, 7.481], [7.226, 2.466, 10.565], [1.319, 2.374, 9.526], [6.064, 0.06, 6.425], [7.864, 3.404, 6.004], [1.165, 8.214, 6.411], [2.559, 4.74, 5.257], [1.379, 4.453, 7.76], [8.536, 1.713, 9.924], [1.127, 1.037, 11.829], [1.242, 4.994, 6.208], [0.971, 6.608, 6.24], [2.519, 6.605, 9.268], [8.414, 2.399, 13.451], [8.824, 0.146, 9.558], [7.39, 9.892, 9.569], [6.993, 3.958, 9.963], [9.262, 3.897, 6.668], [3.867, 6.323, 8.497], [2.385, 8.884, 10.536], [5.434, 0.229, 7.924], [4.122, 8.143, 6.109], [0.381, 7.368, 10.197], [6.134, 4.733, 8.798], [9.126, 5.378, 7.31], [7.634, 10.082, 6.268], [3.843, 5.244, 7.303], [3.677, 2.101, 20.231], [5.376, 7.548, 23.717], [5.375, 10.271, 23.523], [0.122, 2.152, 20.174], [8.876, 7.548, 23.715], [7.128, 5.062, 25.478], [0.021, 7.347, 20.196], [8.85, 5.945, 19.879], [8.878, 10.271, 23.524], [0.125, 2.621, 25.528], [8.876, 3.769, 25.105], [8.854, 4.706, 21.491], [7.256, 2.09, 20.026], [3.625, 5.062, 25.478], [8.874, 2.297, 23.715], [3.431, 7.411, 20.018], [3.625, 7.87, 25.53], [7.126, 2.62, 25.534], [8.842, 9.909, 21.435], [8.889, 8.587, 19.72], [0.032, 6.167, 21.889], [8.877, 9.018, 25.107], [0.126, 7.87, 25.53], [0.127, 10.312, 25.481], [0.043, 3.64, 21.674], [1.934, 4.684, 21.468], [8.94, 0.711, 19.867], [7.127, 6.142, 21.813], [1.639, 8.538, 19.697], [9.456, 5.255, 16.126], [8.95, 3.371, 19.66], [0.125, 5.062, 25.478], [1.877, 3.768, 25.105], [7.116, 7.346, 19.799], [3.813, 3.632, 21.584], [7.077, 0.879, 21.726], [7.126, 10.311, 25.481], [3.654, 0.854, 21.902], [5.193, 0.396, 19.766], [8.878, 5.022, 23.521], [2.101, 0.58, 19.779], [1.877, 10.271, 23.524], [5.377, 5.022, 23.522], [5.377, 2.297, 23.718], [7.184, 8.818, 21.57], [5.377, 3.768, 25.105], [7.126, 6.433, 24.005], [3.682, 6.121, 21.716], [5.865, 5.61, 19.517], [7.777, 6.942, 17.684], [1.877, 2.296, 23.716], [3.638, 6.187, 18.328], [3.626, 2.621, 25.531], [3.626, 1.182, 24.006], [5.524, 4.762, 21.327], [7.127, 7.87, 25.532], [1.875, 5.022, 23.522], [1.876, 9.018, 25.106], [-0.049, 6.737, 18.17], [3.451, 8.833, 21.629], [0.125, 6.432, 24.004], [5.377, 9.018, 25.107], [0.125, 1.182, 24.005], [1.876, 7.548, 23.714], [3.626, 10.312, 25.482], [9.116, 8.691, 12.748], [0.824, 3.173, 15.652], [1.825, 9.962, 21.438], [0.177, 0.905, 21.824], [7.125, 1.182, 24.007], [3.626, 6.433, 24.004], [5.34, 9.736, 21.525], [4.489, 3.926, 13.605], [4.915, 4.336, 17.839], [2.39, 0.9, 16.721], [7.587, 2.24, 14.826], [0.168, 6.987, 14.148], [5.306, 8.016, 20.342], [3.128, 4.334, 16.564], [6.351, 1.309, 15.992], [9.434, 3.64, 13.569], [7.584, 4.413, 17.535], [7.411, 1.357, 18.045], [3.436, 2.874, 18.346], [9.281, 5.035, 18.086], [3.166, 9.61, 14.899], [3.856, 10.115, 12.474], [1.727, 9.954, 17.918], [1.887, 3.078, 20.27], [3.742, 5.316, 14.823], [3.034, 1.693, 13.891], [10.21, 9.832, 17.704], [8.385, 10.132, 17.958], [7.824, -0.274, 16.245], [0.622, 4.333, 18.006], [0.252, 4.752, 14.5], [2.072, 4.272, 13.654], [1.781, 6.047, 17.549], [5.556, 2.839, 16.596], [1.805, 8.239, 16.702], [10.313, 10.231, 12.456], [1.956, 8.076, 14.74], [6.651, 9.134, 18.565], [1.808, 2.638, 17.112], [0.513, 1.81, 18.213], [1.721, 6.02, 19.972], [8.051, 6.712, 14.233], [3.358, 7.134, 13.953], [5.507, 3.098, 19.698], [7.189, 3.544, 21.563], [7.436, 5.992, 16.024]]}, "run_times": ["melt and quench of 2 cells with the learned potential PET-MAD, 64 runs (183 atoms): 2,606 to 5,944 s each on 4 vCPUs (AMD EPYC, Intel Xeon).", "r²SCAN relaxation, 127 runs (183 atoms): 111 to 763 s each on 16 vCPUs (AMD EPYC, Intel Xeon).", "HSE06 single point, 4 runs (183 atoms): 611 to 882 s each on 16 vCPUs (AMD EPYC, Intel Xeon)."]}